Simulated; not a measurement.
{"formula": "Hg3ZrS2Cl6", "space_group": "P2_1/c", "property": "refractive index and optical absorption", "method": {"name": "r²SCAN+rVV10 by independent particles, moved to HSE06's gap, without excitons, local fields, phonons or spin–orbit coupling", "program": "dft", "known_error": "In our tests on 54 crystals with direct gaps over 1.2 eV, it missed the refractive index measured below the gap by 3% on average, while Abbe numbers were about a quarter too high, and absorption near the edge was often only half the measured."}, "notes": ["Local fields would lower the index and the absorption most for light polarised perpendicular to its layers. In our tests on four layered semiconductors, that index less the one within the layers was 0.2 to 0.6 too high, so a large birefringence may be half the real one, and a small one many times too small or of the wrong sign. If p, d or f levels of Hg form a band edge, spin–orbit coupling mixes them, which can brighten a weak or forbidden transition, though not one that parity forbids.", "The onsets share the error of HSE06's gap. In our tests on 150 semiconductors to which it gave 1 to 4 eV, HSE06 missed the measured gap by 0.3 eV on average, and was up to about 1 eV too narrow in ionic ones.", "The remaining notes are on the crystal's structure and ground state.", "The gap of a halide in r²SCAN+rVV10 is typically 25 to 35% too narrow, by our tests."], "values": {"refractive_index_at_long_wavelengths": 2.14, "electronic_permittivity": 4.58, "refractive_index_at_589_nm": 2.23, "refractive_index_at_589_nm_by_polarisation": {"nearly perpendicular to the bc plane": 2.14, "at 9° from c": 2.26, "along b": 2.28}, "birefringence_at_long_wavelengths": 0.115, "birefringence_at_589_nm": 0.132, "abbe_number": 18, "onset_of_direct_absorption_at_1_per_μm_eV": 4.16, "onset_above_band_gap_eV": 0.24, "onset_of_direct_absorption_at_10_per_μm_eV": 4.47, "direct_absorption_at_589_nm_per_μm": 0, "efficiency_of_an_ideal_solar_cell_0.5_μm_thick_by_direct_absorption_percent": 0.0}, "structure": {"cell": {"a": 6.546, "b": 7.337, "c": 12.95, "beta": 92.29}, "sites": [["Hg", "2a", 0, 0, 0], ["Hg", "4e", 0.0081, 0.1971, 0.2631], ["Zr", "2d", 0.5, 0, 0.5], ["S", "4e", 0.1633, 0.5435, 0.6688], ["Cl", "4e", 0.1738, 0.6432, 0.9397], ["Cl", "4e", 0.3544, 0.0548, 0.6702], ["Cl", "4e", 0.3697, 0.2049, 0.9342]], "relaxed_in": "r²SCAN+rVV10", "starting_structure": "a measured one from the Crystallography Open Database"}, "ground_state": {"method": "r²SCAN+rVV10", "program": "dft", "energy_above_hull_meV_per_atom": 0, "magnetic_order": "none"}, "notes_on_the_results": {"notes": ["Every transition is moved up by 0.79 eV, which makes the least direct gap 4.05 eV, as in HSE06. The band gap in HSE06 is 3.92 eV, and without phonons nothing is absorbed between the two.", "The transition across r²SCAN+rVV10's least direct gap, at Γ, is forbidden or nearly so: its Kane energy 2|p|²/m is under 0.01 eV. The first transition at that point whose mean Kane energy is 1 eV or more lies 0.40 eV higher.", "The polarisations' onsets lie close together: their spread, from where one reaches 1 per μm to where all do, is 0.02 eV.", "Up to 11 eV, the mean ε₂, smoothed, has peaks of 7.6 at 5.5 eV and 4.7 at 8.0 eV."]}, "run_times": {"this_property": ["HSE06 single point with band energies (24 atoms, 8 k-points, bands at 7 k-points): 60 s on 16 vCPUs (AMD EPYC).", "r²SCAN+rVV10 single point with independent-particle optics, 2 runs (24 atoms, 36 k-points): 27 s (1 k-point for the optics, 59 empty bands) and 6.3 min (122 empty bands) on 16 vCPUs (AMD EPYC).", "Together these used 2.1 vCPU-hours."]}}